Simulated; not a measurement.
{"title": "Zn dissolved in NiSi", "series": ["Guests in NiSi, between the sites", "Guests in NiSi, on the Ni site", "Guests in NiSi, on the Si site", "Zn in silicides, between the sites", "Zn in silicides, on a metal's site", "Zn in silicides, on a non-metal's site"], "method": "Plane-wave PAW DFT in our DFT code, in a neutral periodic cell of the ideal crystal, of fixed size, at 0 K, with no zero-point energy or spin–orbit coupling. The learned potential PET-MAD-S 1.6 proposed starting structures, and gives none of the values. r²SCAN relaxed them with quicker settings: a 2×2×2 k-mesh, a smearing of 0.2 eV, coarser grids, larger cores for a host's late metals, and plane waves that fade out around 390 eV. r²SCAN's energies are single points at those structures, on a 6×6×6 mesh (interpolated from a coarser one) with that cutoff at 510 eV and a search for lower electronic and magnetic states, and are extrapolated from a smearing of 0.1 eV to none. PBEsol, RPBE and optB86b-vdW gave single points on the coarse mesh, with spin only where r²SCAN has moments and with those structures stretched to each one's own lattice, and take r²SCAN's correction for the mesh. As a second code, VASP repeated r²SCAN's single points on the coarse mesh, at 600 eV and with its own PAW datasets, and takes the same correction. It's left out where its run seems to have lost the guest's moment, or didn't converge.", "definitions": "A solution energy is that of putting one guest atom in the crystal, and is positive where that costs energy. The guest comes from hexagonal close-packed Zn. A removed host atom goes to a reservoir at either of two limits. Each is where the host meets that pure element (face-centred cubic Ni; diamond-cubic Si) or, if that comes first, where the other element's vacancies cost nothing. Each method has its own limits, which are named as in r²SCAN. These are outer bounds, which ignore antisites, the host's other compounds and any that the guest would form. A relaxation volume is by how much the defect would swell the crystal at a fixed shape (which the bulk modulus also assumes), from the cell's pressure. The strain energy is roughly what that swelling would take off the solution energy, and hasn't been taken off. A route's highest saddle includes the making of any vacancy, and so is its activation energy in equilibrium, along its easiest direction. Routes and sites that aren't listed aren't compared, and may be lower.", "known_errors": "These solution energies haven't been checked against measurements. Interstitials' barriers in compounds haven't been checked against measurements. In compounds, activation energies were on average 51% off the measured ones, and 9 of 10 were too high. That misses our mark for the values. In tests, a final mesh 1.6 times as dense moved 9 solution energies by 0.03 eV on average (0.9% of their size, and 0.06 eV at most). Cells of twice the size moved 15 solution energies by 0.05 eV on average (1.4% of their size, and 0.19 eV at most). VASP in our DFT code's place moved 9 solution energies by 0.01 eV on average (0.3% of their size, and 0.03 eV at most).", "host": {"name": "NiSi", "structure": "MnP type", "space_group": "Pnma (62)", "r²SCAN lattice constants, Å": [5.113, 3.343, 5.57], "r²SCAN bulk modulus, GPa": 182, "supercell": "96 sites, at least 11.14 Å from their images", "formation energy, eV per atom": {"r²SCAN": -0.47, "PBEsol": -0.59, "RPBE": -0.46, "optB86b-vdW": -0.49, "r²SCAN in VASP": -0.47}, "r²SCAN mean Bader charges, e": {"Ni": -0.53, "Si": 0.53}, "r²SCAN chemical potentials, in eV from the pure elements'": {"Ni-rich": {"Ni": 0.0, "Si": -0.95}, "Si-rich": {"Ni": -0.95, "Si": 0.0}}}, "sites": {"on the Ni site": {"solution energy, eV": {"against pure Ni": {"r²SCAN": 2.28, "PBEsol": 2.25, "RPBE": 2.19, "optB86b-vdW": 2.22, "r²SCAN in VASP": 2.29}, "Ni-rich": {"r²SCAN": 2.28, "PBEsol": 2.25, "RPBE": 2.19, "optB86b-vdW": 2.22, "r²SCAN in VASP": 2.29}, "Si-rich": {"r²SCAN": 1.33, "PBEsol": 1.07, "RPBE": 1.26, "optB86b-vdW": 1.24, "r²SCAN in VASP": 1.34}}, "agreement": "r²SCAN, PBEsol, RPBE and optB86b-vdW put its value against pure Ni from 2.19 to 2.28 eV, a spread of 4% of r²SCAN's value.", "in r²SCAN": {"guest's nearest atoms' distances, Å": {"Si": [2.38, 2.46, 2.47, 2.48, 2.49, 2.54], "Ni": [2.59, 2.63, 2.63, 2.66]}, "guest's Bader charge, e": 0.13, "guest's Bader volume, Å³": 11.7, "guest's moment, μB": 0.0, "relaxation volume, Å³": 6.1, "those distances in the perfect crystal, Å": {"Si": [2.26, 2.31, 2.31, 2.36, 2.39, 2.39], "Ni": [2.65, 2.65, 2.69, 2.69]}, "guest's distance from the site, Å": 0.07, "largest move of a host atom, Å": 0.14, "strain energy of the fixed cell, eV": 0.02, "atoms around the guest (x y z from it, Å)": "Si 1.80 0.00 1.55; Si 1.02 1.74 -1.41; Si 1.02 -1.75 -1.42; Si -1.66 -1.76 0.56; Si -1.66 1.76 0.56; Si -0.90 0.00 -2.37; Ni -2.49 0.00 -0.72; Ni 0.10 1.66 2.04; Ni 0.10 -1.66 2.04; Ni 2.55 0.00 -0.73; Ni 0.02 -3.32 -0.08; Ni 0.02 3.32 -0.07; Si -0.86 0.00 3.32"}}, "on the Si site": {"solution energy, eV": {"against pure Si": {"r²SCAN": 0.46, "PBEsol": 0.72, "RPBE": 0.47, "optB86b-vdW": 0.47, "r²SCAN in VASP": 0.45}, "Ni-rich": {"r²SCAN": -0.49, "PBEsol": -0.46, "RPBE": -0.46, "optB86b-vdW": -0.51, "r²SCAN in VASP": -0.49}, "Si-rich": {"r²SCAN": 0.46, "PBEsol": 0.72, "RPBE": 0.47, "optB86b-vdW": 0.47, "r²SCAN in VASP": 0.45}}, "agreement": "r²SCAN, PBEsol, RPBE and optB86b-vdW put its value against pure Si from 0.46 to 0.72 eV, a spread of 57% of r²SCAN's value.", "in r²SCAN": {"guest's nearest atoms' distances, Å": {"Ni": [2.38, 2.41, 2.41, 2.44, 2.44, 2.49], "Si": [2.65, 2.65, 3.05, 3.08]}, "guest's Bader charge, e": 0.33, "guest's Bader volume, Å³": 11.5, "guest's moment, μB": 0.0, "relaxation volume, Å³": 1.2, "those distances in the perfect crystal, Å": {"Ni": [2.26, 2.31, 2.31, 2.36, 2.39, 2.39], "Si": [2.65, 2.65]}, "guest's distance from the site, Å": 0.08, "largest move of a host atom, Å": 0.14, "strain energy of the fixed cell, eV": 0.0, "atoms around the guest (x y z from it, Å)": "Ni -1.72 0.00 1.65; Ni 1.03 1.78 -1.24; Ni 1.03 -1.78 -1.24; Ni -1.63 1.74 -0.52; Ni -1.63 -1.74 -0.52; Ni 0.92 0.00 2.32; Si 1.82 1.66 0.99; Si 1.82 -1.66 0.99; Si -2.51 0.00 -1.73; Si 2.54 0.00 -1.75; Si -0.70 -1.68 -2.68; Si -0.70 1.69 -2.68; Si 0.01 3.32 0.09; Si 0.02 -3.32 0.09; Si -0.69 -1.65 2.85; Si -0.69 1.65 2.85; Ni 0.89 0.00 -3.28"}}, "added, as an interstitial": {"solution energy, eV": {"r²SCAN": 2.33, "PBEsol": 2.33, "RPBE": 2.24, "optB86b-vdW": 2.29, "r²SCAN in VASP": 2.33}, "agreement": "r²SCAN, PBEsol, RPBE and optB86b-vdW put it from 2.24 to 2.33 eV, a spread of 4% of r²SCAN's value.", "in r²SCAN": {"form": "The guest is on a site of Ni, 0.06 Å from its centre. An atom of Ni (2.4 Å from the guest) lies off the sites, 2.14 Å from an atom of Si.", "guest's nearest atoms' distances, Å": {"Si": [2.4, 2.47, 2.48, 2.63, 2.63, 2.73], "Ni": [2.42, 2.6, 2.64, 2.64, 2.76]}, "guest's Bader charge, e": 0.29, "guest's Bader volume, Å³": 11.5, "guest's moment, μB": 0.0, "relaxation volume, Å³": 18.9, "atoms around the guest (x y z from it, Å)": "Si -1.81 0.00 1.58; Ni -1.02 0.00 -2.20; Si 1.65 -1.75 0.57; Si 1.65 1.76 0.57; Ni 2.51 0.00 -0.70; Si -1.07 1.97 -1.37; Si -1.06 -1.97 -1.37; Ni -0.11 -1.67 2.04; Ni -0.11 1.67 2.04; Si 1.12 0.00 -2.50; Ni -2.69 0.00 -0.60; Ni -0.01 -3.37 -0.02; Ni -0.01 3.38 -0.02; Si 0.86 0.00 3.30", "strain energy of the fixed cell, eV": 0.18}}}, "compared": {"Ni-rich": {"lowest of these sites": {"r²SCAN": "Si site", "PBEsol": "Si site", "RPBE": "Si site", "optB86b-vdW": "Si site", "r²SCAN in VASP": "Si site"}, "each route's highest saddle over the guest on its lowest site, eV": {"as an interstitial": {"r²SCAN": 4.19, "PBEsol": 4.17, "RPBE": 3.97, "optB86b-vdW": 4.16, "r²SCAN in VASP": 4.21}, "by Si vacancies": {"r²SCAN": 2.17, "PBEsol": 2.33, "RPBE": 1.94, "optB86b-vdW": 2.21, "r²SCAN in VASP": 2.18}}, "lowest of these routes": {"r²SCAN": "by Si vacancies", "PBEsol": "by Si vacancies", "RPBE": "by Si vacancies", "optB86b-vdW": "by Si vacancies", "r²SCAN in VASP": "by Si vacancies"}}, "Si-rich": {"lowest of these sites": {"r²SCAN": "Si site", "PBEsol": "Si site", "RPBE": "Si site", "optB86b-vdW": "Si site", "r²SCAN in VASP": "Si site"}, "each route's highest saddle over the guest on its lowest site, eV": {"as an interstitial": {"r²SCAN": 3.24, "PBEsol": 2.99, "RPBE": 3.05, "optB86b-vdW": 3.18, "r²SCAN in VASP": 3.26}, "by Si vacancies": {"r²SCAN": 3.12, "PBEsol": 3.51, "RPBE": 2.86, "optB86b-vdW": 3.19, "r²SCAN in VASP": 3.12}}, "lowest of these routes": {"r²SCAN": "by Si vacancies", "PBEsol": "as an interstitial", "RPBE": "by Si vacancies", "optB86b-vdW": "as an interstitial", "r²SCAN in VASP": "by Si vacancies"}}}, "run_times": ["r²SCAN relaxation of the perfect supercell, in our DFT code (96 atoms): 26 s on 16 vCPUs (AMD EPYC).", "r²SCAN single points at the full cutoff, on the fine mesh with a search for lower electronic states, and on the coarse mesh, in our DFT code, 8 runs (96 to 97 atoms): 601 to 934 s each on 16 vCPUs (AMD EPYC).", "single points in PBEsol, RPBE, optB86b-vdW, in our DFT code, 4 runs (96 to 97 atoms): 66 to 353 s each on 8 vCPUs (AMD EPYC).", "relaxations of a reference crystal or molecule in each functional, in our DFT code, 8 runs (1 to 8 atoms): 6 to 66 s each on 8 vCPUs (AMD EPYC).", "a search for single sites' forms with the learned potential PET-MAD-S 1.6, which only proposes structures, 2 runs (96 atoms): 45 to 47 s each on 4 vCPUs (AMD EPYC).", "r²SCAN relaxations of one site, in our DFT code, 2 runs (96 atoms): 26 to 28 s each on 8 vCPUs (AMD EPYC).", "a search for forms and paths with the learned potential PET-MAD-S 1.6, which only proposes structures (97 atoms): 548 s on 8 vCPUs (AMD EPYC).", "a stretch of the search for the lowest path, which is many r²SCAN relaxations and elastic bands, in our DFT code (97 atoms): 1,320 s on 16 vCPUs (AMD EPYC)."]}